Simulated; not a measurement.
{"title": "Surface group's replacement, on hydroxylated anatase TiO₂(001), with 4.7 terminal OH per nm²: EtOH replaces a surface OH with OEt, releasing H₂O", "sort": "surface group's replacement", "process": "Steps of this sort occur in a surface's treatment before or during atomic layer deposition. These molecules and this surface are one of many combinations that were calculated for comparison, and need not be a working process.", "equation": "OH* + EtOH → OEt* + H₂O", "notation": "A star marks what is bound to the surface.", "surface": "hydroxylated anatase TiO₂(001), with 4.7 terminal OH per nm²", "molecules": ["EtOH, ethanol", "H₂O, water"], "series": [{"series": "on several surfaces: EtOH replaces a surface OH with OEt, releasing H₂O", "what_changes": "the surface", "here": "hydroxylated anatase TiO₂(001), with 4.7 terminal OH per nm²"}, {"series": "on hydroxylated anatase TiO₂(001), with 4.7 terminal OH per nm²: HY replaces a surface OH with Y, releasing H₂O", "what_changes": "the molecule HY", "here": "EtOH"}], "method": {"slab": "The slab was cut from the bulk crystal, with 4 trilayers, of which the lowest 2 are held. Split water has opened every third row of its Ti–O–Ti bridges, at places that were sought with the learned potential PET-MAD and ranked in r²SCAN+rVV10. Its back has the same ending, which is held too. The cell has r²SCAN+rVV10's own lattice constants. The spacing of the opened rows is this cell's, and the slab leaves out the real clean face's reconstruction. One OH in six gives no hydrogen bond. For this record DFT relaxed all but the 63 held atoms of the slab's 126 (Ti₃₆H₁₂O₇₈), in a periodic cell of 11.33 by 11.33 Å at 90° (1.28 nm²) that is 27.5 Å high.", "dft": "Plane-wave PAW DFT in our DFT code, with a cutoff of 540 eV (around which the plane waves fade out), a 2×2 mesh of k-points shifted from Γ by 0.5 and 0.5 of a step, Gaussian smearing of 0.01 eV and a dipole correction. Each gas is one molecule in a box, at the same cutoff. Structures were converged on r²SCAN+rVV10's own forces, to 0.03 eV/Å unless a doubt says otherwise, by our optimiser, in which a learned potential only chooses the next point. Each energy is then a single point with a search for lower electronic states, magnetic ones included. The values in HSE06-D3(BJ), rev-vdW-DF2, RPBE and ωB97M-V are such single points on r²SCAN+rVV10's structures, and not those methods' own minima or saddles. RPBE has no dispersion term, so can put a state that dispersion binds, as it does a large adsorbed molecule, far too high.", "search": "Paths were searched with the potential PET-MAD (PET-MAD-S 1.6, learned from r²SCAN without spin), with D3(BJ) added. From 4 choices of reacting atoms it relaxed 224 poses with the bonds half made, tried to climb from 32 of them to saddles, and drove the bonds from 20 other starts, and found 45 paths, repeats included. The choices were of these sorts: in place of an OH bonded to one Ti, with the molecule's hydrogen going straight to the OH; in place of an OH bonded to one Ti, with the molecule's proton passed on by an OH bonded to one Ti. A second learned potential made 175 further searches for saddles and relaxed 200 poses of the adsorbed gas. The path that is given began as the second potential's proposal. 7 of the lowest paths were then tried in DFT. The record gives one that runs downhill from the gas if there is one, and otherwise the lowest, preferring those without side reactions. Each saddle has a negative curvature in DFT, and was followed down on both sides. A lower path, or another reaction altogether, may exist. Any barrier between the gas and the path's start wasn't searched for in DFT.", "zero_point_terms": "They are harmonic, from the vibrations of 16 atoms at and around the reacting bonds, with all the others held. Each is for r²SCAN+rVV10's own states, and needn't suit a method whose value is between others.", "warnings": "The optimiser's points go through the program's interface for dynamics, which can warn of a trajectory's energy whenever the search jumps to an unrelated structure. A real change of electronic state at a given structure shows against its single point, and is then listed as a doubt."}, "known_errors": ["This sort of step hasn't been checked against measurements. Where 17 of our saddles' energies from the gas were set against experiments, mostly for small molecules on silicon and metals, r²SCAN+rVV10 was off by 0.38 eV on average (70% of their mean size), and too low in 16. On the same structures the error was 0.30 eV (55%) in rev-vdW-DF2, 0.28 eV (51%) in RPBE.", "In 97 random steps of this kind, searched with one potential, a second search with twice the tries found a path more than 0.1 eV lower, or one with no barrier, in 16, where barriers averaged 0.9 eV. Three slower ones hadn't ended, and neither search can find a mechanism that wasn't among its routes.", "On our structures, mostly of non-metals, VASP's single points repeated 133 of r²SCAN+rVV10's barriers to 0.008 eV on average (1% of their mean size), and 159 reaction energies to 0.012 eV (1%). A finer k-mesh moved such values by under 0.01 eV on average (under 1%), and by 0.17 eV at most.", "Energies are electronic ones, extrapolated to no smearing, with no zero-point, thermal or entropy terms and no spin–orbit coupling. They hold for this slab and coverage, and the slab's size wasn't varied for this case."], "reacting_bonds": {"site_and_mechanism": "in place of an OH bonded to one Ti, with the molecule's hydrogen going straight to the OH", "bonds_to_form": ["H135–O119", "Ti108–O129"], "bonds_to_break": ["O129–H135"], "bonds_free_to_break_or_stay": ["Ti108–O119"]}, "outcome": "One saddle was found on the path. The path's largest rise is from the adsorbed complex to the products apart.", "values": [{"quantity": "barrier", "definition": "The energy of the saddle less that of the adsorbed complex. The path itself starts 0.18 eV above the latter, and no barrier between those two was calculated.", "eV": {"r²SCAN+rVV10": 0.37, "HSE06-D3(BJ)": 0.57, "rev-vdW-DF2": 0.53, "RPBE": 1.07, "ωB97M-V": 0.39}, "agreement": "The slab's 4 methods with dispersion span 0.20 eV, or 54% of r²SCAN+rVV10's value.", "zero_point_term_to_add_eV": {"r²SCAN+rVV10": -0.1}}, {"quantity": "saddle's energy from the gas", "definition": "The energy of the saddle less that of the reactants apart. It's negative where the saddle lies below the gas's level.", "eV": {"r²SCAN+rVV10": -0.48, "HSE06-D3(BJ)": -0.27, "rev-vdW-DF2": -0.28, "RPBE": 0.73, "ωB97M-V": -0.35}, "agreement": "The slab's 4 methods with dispersion agree on the sign, and span 0.21 eV, or 44% of r²SCAN+rVV10's value. RPBE, without dispersion, has the opposite sign to r²SCAN+rVV10.", "zero_point_term_to_add_eV": {"r²SCAN+rVV10": -0.03}}, {"quantity": "reverse barrier", "definition": "The energy of the saddle less that of the path's end.", "eV": {"r²SCAN+rVV10": 0.16, "HSE06-D3(BJ)": 0.19, "rev-vdW-DF2": 0.15, "RPBE": 0.19, "ωB97M-V": 0.23}, "agreement": "The slab's 4 methods with dispersion span 0.08 eV, or 50% of r²SCAN+rVV10's value.", "zero_point_term_to_add_eV": {"r²SCAN+rVV10": -0.11}}, {"quantity": "largest rise", "definition": "Each method's own largest rise from one state to a later one, between the reactants and the products, among the states that it calculated. In r²SCAN+rVV10 it's from the adsorbed complex to the products apart.", "eV": {"r²SCAN+rVV10": 0.6, "HSE06-D3(BJ)": 0.59, "rev-vdW-DF2": 0.58, "RPBE": 1.07, "ωB97M-V": 0.5}, "agreement": "The slab's 4 methods with dispersion span 0.10 eV, or 17% of r²SCAN+rVV10's value.", "zero_point_term_to_add_eV": {"r²SCAN+rVV10": -0.11}}, {"quantity": "adsorption energy", "definition": "The energy of the adsorbed complex less that of the reactants apart. It's negative where the gas binds, before it reacts. Only places near the reacting sites were searched.", "eV": {"r²SCAN+rVV10": -0.85, "HSE06-D3(BJ)": -0.84, "rev-vdW-DF2": -0.81, "RPBE": -0.34, "ωB97M-V": -0.74}, "agreement": "The slab's 4 methods with dispersion agree on the sign, and span 0.11 eV, or 13% of r²SCAN+rVV10's value. RPBE, without dispersion, has the same sign as r²SCAN+rVV10.", "zero_point_term_to_add_eV": {"r²SCAN+rVV10": 0.07}}, {"quantity": "reaction energy", "definition": "The energy of the products apart less that of the reactants apart. It's negative where the step releases energy. The surface after was relaxed from this path's end, and may not be in its lowest form.", "eV": {"r²SCAN+rVV10": -0.25, "HSE06-D3(BJ)": -0.26, "rev-vdW-DF2": -0.23, "RPBE": 0.09, "ωB97M-V": -0.24}, "agreement": "The slab's 4 methods with dispersion agree on the sign, and span 0.03 eV, or 12% of r²SCAN+rVV10's value. RPBE, without dispersion, has the opposite sign to r²SCAN+rVV10.", "zero_point_term_to_add_eV": {"r²SCAN+rVV10": -0.04}}, {"quantity": "reaction energy before anything leaves", "definition": "The energy of the path's end less that of the reactants apart.", "eV": {"r²SCAN+rVV10": -0.64, "HSE06-D3(BJ)": -0.46, "rev-vdW-DF2": -0.44, "RPBE": 0.55, "ωB97M-V": -0.58}, "agreement": "The slab's 4 methods with dispersion agree on the sign, and span 0.20 eV, or 31% of r²SCAN+rVV10's value. RPBE, without dispersion, has the opposite sign to r²SCAN+rVV10.", "zero_point_term_to_add_eV": {"r²SCAN+rVV10": 0.07}}, {"quantity": "desorption energy of what leaves", "definition": "The energy of the products apart less that of the path's end. It includes the surface's relaxation afterwards, and no barrier to it was searched for.", "eV": {"r²SCAN+rVV10": 0.39, "HSE06-D3(BJ)": 0.21, "rev-vdW-DF2": 0.21, "RPBE": -0.46, "ωB97M-V": 0.34}, "agreement": "The slab's 4 methods with dispersion agree on the sign, and span 0.18 eV, or 46% of r²SCAN+rVV10's value. RPBE, without dispersion, has the opposite sign to r²SCAN+rVV10.", "zero_point_term_to_add_eV": {"r²SCAN+rVV10": -0.11}}], "rate_constants": {"about": "log₁₀ of rates in s⁻¹ over one saddle at one site, by harmonic transition-state theory. Each takes its method's energies, and r²SCAN+rVV10's quantum vibrations of the atoms that the zero-point terms cover, with those under 50 cm⁻¹ raised to that. The spread is that of the methods with dispersion. It isn't the whole error, since tunnelling, other paths, anharmonic motion and the other atoms' entropy are left out. None is given where a barrier is too low for the theory, or from a molecule that the method binds by under 3kT. They haven't been checked against measurements, and aren't rates of growth or etching.", "tables": [{"of": "From the gas over the saddle. It's for a free site and an ideal gas at 1 Torr, and holds while adsorbed molecules mostly desorb again. None is given where they would mostly fill the site. The products lie above this saddle, so the whole step can be far slower.", "rates": [{"celsius": 100, "log10_per_second": {"r²SCAN+rVV10": null, "HSE06-D3(BJ)": 4.5, "rev-vdW-DF2": 4.6, "RPBE": -9.1, "ωB97M-V": null}}, {"celsius": 200, "log10_per_second": {"r²SCAN+rVV10": null, "HSE06-D3(BJ)": 3.7, "rev-vdW-DF2": 3.8, "RPBE": -7.1, "ωB97M-V": 4.4}}, {"celsius": 300, "log10_per_second": {"r²SCAN+rVV10": null, "HSE06-D3(BJ)": 3.2, "rev-vdW-DF2": 3.3, "RPBE": -5.7, "ωB97M-V": 3.8}}, {"celsius": 400, "log10_per_second": {"r²SCAN+rVV10": 4.4, "HSE06-D3(BJ)": 2.9, "rev-vdW-DF2": 2.9, "RPBE": -4.7, "ωB97M-V": 3.4}, "spread_in_decades": 1.5}]}, {"of": "From the adsorbed complex over the saddle. The molecule can desorb instead, so this doesn't rank gases by how readily they react. The products lie above this saddle, so the whole step can be far slower.", "rates": [{"celsius": 100, "log10_per_second": {"r²SCAN+rVV10": 8.8, "HSE06-D3(BJ)": 6.2, "rev-vdW-DF2": 6.8, "RPBE": -0.6, "ωB97M-V": 8.6}, "spread_in_decades": 2.6}, {"celsius": 200, "log10_per_second": {"r²SCAN+rVV10": 9.7, "HSE06-D3(BJ)": 7.5, "rev-vdW-DF2": 8.0, "RPBE": 2.2, "ωB97M-V": 9.5}, "spread_in_decades": 2.2}, {"celsius": 300, "log10_per_second": {"r²SCAN+rVV10": 10.2, "HSE06-D3(BJ)": 8.5, "rev-vdW-DF2": 8.9, "RPBE": 4.0, "ωB97M-V": 10.1}, "spread_in_decades": 1.7}, {"celsius": 400, "log10_per_second": {"r²SCAN+rVV10": 10.6, "HSE06-D3(BJ)": 9.1, "rev-vdW-DF2": 9.5, "RPBE": 5.3, "ωB97M-V": 10.5}, "spread_in_decades": 1.5}]}, {"of": "Backwards from the path's end over the saddle. The molecule can desorb instead, so this doesn't rank gases by how readily they react.", "rates": [{"celsius": 100, "log10_per_second": {"r²SCAN+rVV10": 11.8, "HSE06-D3(BJ)": null, "rev-vdW-DF2": null, "RPBE": null, "ωB97M-V": 10.7}}, {"celsius": 200, "log10_per_second": {"r²SCAN+rVV10": 12.0, "HSE06-D3(BJ)": null, "rev-vdW-DF2": null, "RPBE": null, "ωB97M-V": 11.1}}, {"celsius": 300, "log10_per_second": {"r²SCAN+rVV10": 12.1, "HSE06-D3(BJ)": null, "rev-vdW-DF2": null, "RPBE": null, "ωB97M-V": 11.4}}, {"celsius": 400, "log10_per_second": {"r²SCAN+rVV10": 12.2, "HSE06-D3(BJ)": null, "rev-vdW-DF2": null, "RPBE": null, "ωB97M-V": 11.6}}]}]}, "notes": ["A separate search over sites and conformers found no product of this equation alone that lies more than 0.05 eV below this path's."], "states": {"about": "All of these are r²SCAN+rVV10's, unless a key names another method. An atom's number is its place in the cell, and a bonded neighbour is any atom within about 1.3 times the sum of the covalent radii, which at a saddle can be a mere contact. Energies count from the surface before the step, with any arriving gas far away. An imaginary wavenumber is from DFT's curvature along a direction that the optimiser's model gave, so its size is a lower limit. Stiff vibrations are the harmonic ones above 1300 cm⁻¹, of the atoms around the reacting bonds alone. A slab's gap and edges are those of the whole thin slab at its k-points, surface states and underside included, so they aren't the material's own. Those points omit Γ, so they can overstate even the slab's gap, and serve only to compare states. Where a molecule has no bound empty level, its LUMO is a state of its box. The dipole is the whole cell's, and is positive where its positive end is on top.", "in_order": [{"state": "the surface before the step", "is": "a minimum", "lengths_Å": {"Ti108–O119": 1.75}, "stiff_vibrations_per_cm": [3099], "bonded_neighbours_Å": {"Ti108": "O119 1.75, O112 1.81, O96 1.97, O97 1.99, O90 2.03", "O119": "H122 0.99, Ti108 1.75"}, "bader_charges_e": {"Ti108": 2.31, "O119": -1.13}, "gap_eV": {"r²SCAN+rVV10": 3.1, "HSE06-D3(BJ)": 4.25}, "band_edges_from_the_vacuum_eV": {"r²SCAN+rVV10": {"highest_filled": -8.0, "lowest_empty": -4.9}, "HSE06-D3(BJ)": {"highest_filled": -8.79, "lowest_empty": -4.54}}, "dipole_e_Å": 0.01}, {"state": "the arriving gas", "is": "a molecule of C₂H₆O", "lengths_Å": {"O129–H135": 0.96}, "bonded_neighbours_Å": {"O129": "H135 0.96, C128 1.43", "H135": "O129 0.96"}, "bader_charges_e": {"O129": -1.11, "H135": 0.56}, "homo_lumo_gap_eV": {"r²SCAN+rVV10": 6.35, "HSE06-D3(BJ)": 6.97}}, {"state": "the adsorbed complex", "is": "a minimum off the path, the lowest that was found with the gas whole, which may lie at another site", "energy_eV": -0.85, "lengths_Å": {"O129–H135": 0.98, "O129–H125": 1.5, "H135–O117": 1.76}, "bonded_neighbours_Å": {"O117": "H120 1.00, Ti107 1.79", "H125": "O118 1.03", "O129": "H135 0.98, C128 1.44", "H135": "O129 0.98"}, "bader_charges_e": {"O117": -1.18, "H125": 0.65, "O129": -1.17, "H135": 0.63, "sum over the atoms from the gas": 0.05}, "gap_eV": {"r²SCAN+rVV10": 2.63, "HSE06-D3(BJ)": 3.83}, "dipole_e_Å": 0.22}, {"state": "the path's start", "is": "a minimum", "energy_eV": -0.68, "lengths_Å": {"H135–O119": 2.01, "Ti108–O129": 2.11, "O129–H135": 0.98, "Ti108–O119": 2.14}, "other_bonds_since_the_reactants": "Ti104–O119 formed"}, {"state": "the saddle", "is": "a saddle", "energy_eV": -0.48, "lengths_Å": {"H135–O119": 1.24, "Ti108–O129": 1.95, "O129–H135": 1.17, "Ti108–O119": 2.47}, "angles_deg": {"O129–H135–O119": 147, "Ti108–O119–H135": 64, "H135–O129–Ti108": 87, "O119–Ti108–O129": 62}, "imaginary_wavenumber_per_cm": 675, "bonded_neighbours_Å": {"Ti108": "O112 1.76, O96 1.94, O129 1.95, O97 1.98, O90 1.99, O119 2.47", "O119": "H122 0.97, H135 1.24, Ti104 2.08, Ti108 2.47", "O129": "H135 1.17, C128 1.44, Ti108 1.95", "H135": "O129 1.17, O119 1.24"}, "bader_charges_e": {"Ti108": 2.33, "O119": -1.24, "O129": -1.18, "H135": 0.64}, "gap_eV": {"r²SCAN+rVV10": 3.02, "HSE06-D3(BJ)": 4.17}, "dipole_e_Å": 0.31, "other_bonds_since_the_reactants": "Ti104–O119 formed"}, {"state": "the path's end", "is": "a minimum", "energy_eV": -0.64, "lengths_Å": {"H135–O119": 0.99, "Ti108–O129": 1.81, "O129–H135": 1.79, "Ti108–O119": 2.41}, "bonded_neighbours_Å": {"Ti108": "O112 1.78, O129 1.81, O96 1.95, O97 2.01, O90 2.10, O119 2.41", "O119": "H122 0.97, H135 0.99, Ti104 2.22, Ti108 2.41", "O129": "C128 1.42, Ti108 1.81", "H135": "O119 0.99"}, "bader_charges_e": {"Ti108": 2.32, "O119": -1.24, "O129": -1.14, "H135": 0.66}, "gap_eV": {"r²SCAN+rVV10": 2.84, "HSE06-D3(BJ)": 3.96}, "dipole_e_Å": 0.32, "other_bonds_since_the_reactants": "Ti104–O119 formed"}, {"state": "the surface after the step", "is": "a minimum", "lengths_Å": {"Ti108–O129": 1.82}, "bonded_neighbours_Å": {"Ti108": "O112 1.77, O129 1.82, O97 1.97, O96 1.97, O90 2.03", "O129": "C128 1.44, Ti108 1.82"}, "bader_charges_e": {"Ti108": 2.31, "O129": -1.14}, "gap_eV": {"r²SCAN+rVV10": 2.93, "HSE06-D3(BJ)": 4.06}, "band_edges_from_the_vacuum_eV": {"r²SCAN+rVV10": {"highest_filled": -7.62, "lowest_empty": -4.69}, "HSE06-D3(BJ)": {"highest_filled": -8.4, "lowest_empty": -4.34}}, "dipole_e_Å": 0.16}, {"state": "the leaving gas", "is": "a molecule of H₂O", "lengths_Å": {"H135–O119": 0.96}, "stiff_vibrations_per_cm": [1641, 3812, 3915], "bonded_neighbours_Å": {"O119": "H135 0.96, H122 0.96", "H135": "O119 0.96"}, "bader_charges_e": {"O119": -1.14, "H135": 0.57}, "homo_lumo_gap_eV": {"r²SCAN+rVV10": 7.22, "HSE06-D3(BJ)": 7.97}}]}, "structures": {"about": "Positions in Å of the reacting groups and the atoms that hold them, with the vacuum along +z. The slab is periodic in its plane, so two bonded atoms may be printed a cell apart. The minima and saddles are r²SCAN+rVV10's.", "the path's start": "O90 7.54 5.74 13.54; O96 9.45 5.67 15.11; O97 5.61 5.70 15.14; Ti104 7.60 1.59 15.59; Ti108 7.58 5.83 15.49; O112 7.53 7.60 15.92; O119 7.31 3.71 15.50; H122 6.35 3.69 15.38; C127 8.74 7.02 18.74; C128 8.60 5.53 18.65; O129 7.82 5.16 17.47; H130 7.77 7.51 18.77; H131 9.31 7.41 17.90; H132 9.28 7.26 19.66; H133 9.57 5.04 18.56; H134 8.07 5.12 19.51; H135 7.76 4.19 17.39", "the saddle": "O90 7.53 5.72 13.55; O96 9.43 5.74 15.12; O97 5.63 5.73 15.15; Ti104 7.63 1.52 15.61; Ti108 7.56 6.01 15.52; O112 7.55 7.70 15.99; O119 7.24 3.56 15.67; H122 6.28 3.62 15.54; C127 8.78 6.66 18.82; C128 8.42 5.24 18.48; O129 7.62 5.18 17.28; H130 7.88 7.27 18.95; H131 9.39 7.11 18.03; H132 9.35 6.68 19.75; H133 9.32 4.64 18.31; H134 7.83 4.77 19.27; H135 7.46 4.15 16.74", "the path's end": "O90 7.53 5.71 13.55; O96 9.43 5.77 15.11; O97 5.64 5.71 15.16; Ti104 7.60 1.43 15.56; Ti108 7.57 6.01 15.62; O112 7.53 7.75 16.01; O119 7.26 3.62 15.57; H122 6.31 3.70 15.42; C127 8.74 6.94 18.86; C128 8.31 5.51 18.58; O129 7.70 5.38 17.31; H130 7.88 7.61 18.83; H131 9.48 7.27 18.13; H132 9.19 6.99 19.86; H133 9.18 4.84 18.60; H134 7.59 5.16 19.32; H135 7.38 3.78 16.54"}, "run_times": ["search for the step's paths with the learned potential PET-MAD and D3(BJ) (135 atoms): 5,181 s on 16 vCPUs (Intel Xeon).", "first guesses at the step's saddles with the learned potential PET-MAD and D3(BJ) (135 atoms): 343 s on 16 vCPUs (Intel Xeon).", "searches for saddles and their ends with a learned potential, and not DFT, 3 runs (135 atoms): 28 to 405 s each on one shared H100.", "turning groups about their bonds, with no energies: 3 s on 4 vCPUs (Intel Xeon).", "relaxations with a learned potential, and not DFT, 2 runs (132 to 135 atoms): 16 to 52 s each on one shared H100.", "checks of the proposed structures with the learned potential PET-MAD and D3(BJ), 2 runs (135 atoms): 81 to 550 s each on 8 vCPUs (AMD EPYC).", "r²SCAN+rVV10 relaxation in our DFT code, with the learned potential PET-MAD choosing the steps, 11 runs (126 to 135 atoms): 74 to 600 s each on 16 vCPUs (AMD EPYC, Intel Xeon).", "r²SCAN+rVV10 single point in our DFT code, with a search for lower electronic states, 14 runs (126 to 135 atoms): 207 to 630 s each on 16 vCPUs (AMD EPYC, Intel Xeon).", "r²SCAN+rVV10 relaxation of a molecule in our DFT code, with the learned potential PET-MAD choosing the steps, 2 runs (3 to 9 atoms): 18 to 20 s each on 8 vCPUs (AMD EPYC).", "r²SCAN+rVV10 single point of a molecule in our DFT code, with a search for lower electronic states, 2 runs (3 to 9 atoms): 19 to 22 s each on 8 vCPUs (AMD EPYC).", "r²SCAN+rVV10 search for saddles and their ends in our DFT code, with the learned potential PET-MAD choosing the steps (135 atoms): 2,561 s on 16 vCPUs (Intel Xeon).", "search for the lowest product with the learned potential PET-MAD and D3(BJ) (135 atoms): 537 s on 16 vCPUs (AMD EPYC).", "rev-vdW-DF2 single point of a molecule in our DFT code, with a search for lower electronic states, 2 runs (3 to 9 atoms): 10 to 15 s each on 8 vCPUs (AMD EPYC).", "RPBE single point of a molecule in our DFT code, with a search for lower electronic states, 2 runs (3 to 9 atoms): 6 to 9 s each on 8 vCPUs (AMD EPYC).", "HSE06-D3(BJ) single point of a molecule in our DFT code, with a search for lower electronic states, 2 runs (3 to 9 atoms): 11 to 23 s each on 8 vCPUs (AMD EPYC).", "ωB97M-V single point of a molecule in our DFT code, with a search for lower electronic states, 2 runs (3 to 9 atoms): 31 to 43 s each on 8 vCPUs (AMD EPYC).", "rev-vdW-DF2 single point in our DFT code, with a search for lower electronic states (126 atoms): 97 s on 16 vCPUs (AMD EPYC).", "RPBE single point in our DFT code, with a search for lower electronic states (126 atoms): 88 s on 16 vCPUs (AMD EPYC).", "HSE06-D3(BJ) single point in our DFT code, with a search for lower electronic states (126 atoms): 38 s on one H200.", "ωB97M-V single point in our DFT code, with a search for lower electronic states (126 atoms): 80 s on one H200.", "rev-vdW-DF2 single points on 4 structures in our DFT code, with a search for lower electronic states (135 atoms): 1,032 s on 16 vCPUs (Intel Xeon).", "RPBE single points on 4 structures in our DFT code, with a search for lower electronic states (135 atoms): 1,472 s on 16 vCPUs (Intel Xeon).", "HSE06-D3(BJ) single points on 4 structures in our DFT code, with a search for lower electronic states (135 atoms): 155 s on one H100.", "ωB97M-V single points on 4 structures in our DFT code, with a search for lower electronic states (135 atoms): 390 s on one H100.", "r²SCAN+rVV10 force constants by finite differences in our DFT code, 5 runs (126 to 135 atoms): 685 to 5,636 s each on 16 vCPUs (AMD EPYC, Intel Xeon).", "r²SCAN+rVV10 force constants by finite differences in our DFT code, 2 runs (3 to 9 atoms): 33 to 183 s each on 8 vCPUs (AMD EPYC)."]}